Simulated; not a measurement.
{"formula": "Li3TcO4", "space_group": "Pmmn", "property": "refractive index and optical absorption", "method": {"name": "r²SCAN by independent particles, moved to HSE06's gap, without excitons, local fields, phonons or spin–orbit coupling", "program": "dft", "known_error": "We have no test on magnets, and in our tests on 54 other crystals with direct gaps over 1.2 eV, it missed the refractive index measured below the gap by 3% on average."}, "notes": ["In a magnet one shift for all transitions is crude, and those within an ion's own shell, which colour many such crystals, are missing.", "The onsets share the error of HSE06's gap. In our one test on a magnet of a 4d or 5d metal HSE06's gap was about 2 eV wider than the measured one, and in 44 magnetic insulators of 3d metals it missed by 0.7 eV on average.", "The remaining notes are on the crystal's structure and ground state.", "r²SCAN can choose the wrong magnetic order, or give one to a crystal that really has none."], "caution": "Some of these results are doubtful; see the notes after them.", "values": {"refractive_index_at_long_wavelengths": 2.1, "electronic_permittivity": 4.4, "refractive_index_at_589_nm": 2.23, "refractive_index_at_589_nm_by_polarisation": {"along a": 2.57, "along b": 2.04, "along c": 2.04}, "birefringence_at_long_wavelengths": 0.315, "birefringence_at_589_nm": 0.53, "abbe_number": 8.2, "onset_of_direct_absorption_at_1_per_μm_eV": 3.11, "onset_above_band_gap_eV": 0.11, "onset_of_direct_absorption_at_10_per_μm_eV": 3.27, "direct_absorption_at_589_nm_per_μm": 0, "efficiency_of_an_ideal_solar_cell_0.5_μm_thick_by_direct_absorption_percent": 3.2}, "structure": {"origin_choice": 2, "cell": {"a": 4.029, "b": 6.856, "c": 5.866}, "sites": [["Li", "2a", 0.25, 0.25, 0.1784], ["Li", "4e", 0.25, 0.5078, 0.6643], ["Tc", "2b", 0.25, 0.75, 0.165], ["O", "2a", 0.25, 0.25, 0.8342], ["O", "2b", 0.25, 0.75, 0.8526], ["O", "4e", 0.25, 0.5205, 0.3232]], "relaxed_in": "r²SCAN", "starting_structure": "a calculated one from the Open Quantum Materials Database"}, "ground_state": {"method": "r²SCAN", "program": "dft", "energy_above_hull_meV_per_atom": 0, "magnetic_order": "antiferromagnetic"}, "notes_on_the_results": {"notes": ["Every transition is moved up by 1.43 eV, which makes the least direct gap 3.10 eV, as in HSE06. The band gap in HSE06 is 3.01 eV, and without phonons nothing is absorbed between the two.", "The transition across r²SCAN's least direct gap is forbidden or nearly so: its Kane energy 2|p|²/m is under 0.01 eV. The first transition at that point whose mean Kane energy is 1 eV or more lies 0.24 eV higher.", "The polarisations' onsets lie close together: their spread, from where one reaches 1 per μm to where all do, is 0.08 eV.", "Up to 10 eV, the mean ε₂, smoothed by 0.1 eV, has peaks of 9.8 at 3.4 eV and 6.0 at 7.5 eV.", "Sunlight (AM1.5G) offers 1.8 mA/cm² above the band gap of 3.01 eV, of which a film 500 nm thick on a mirror, with no reflection at its front, absorbs 1.3 by direct transitions. With only the radiative loss of a perfect absorber with that gap, a film's efficiency would be 3.2%.", "The order of its spins splits polarisations that the given structure makes alike, so the spread of the onsets is unsure, and the birefringence may owe something to that order.", "The remaining notes are on the crystal's structure and ground state.", "Without a U, the gap in r²SCAN of a compound with moments on an open d shell can be several times too narrow."]}, "run_times": {"this_property": ["HSE06 single point with band energies (32 atoms, 36 k-points, bands at 9 k-points, spin-polarised): 44 s on 16 vCPUs (AMD EPYC).", "r²SCAN single point with independent-particle optics (32 atoms, 120 k-points, 60-point k-mesh for the optics, 195 bands, k·p interpolation between the k-points, spin-polarised): 45 s on 16 vCPUs (AMD EPYC).", "r²SCAN single point with independent-particle optics (32 atoms, 120 k-points, 1 k-point for the optics, 62 empty bands, spin-polarised): 34 s on 16 vCPUs (Intel Xeon).", "Together these used 33 vCPU-minutes."]}}